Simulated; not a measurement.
{"formula": "CsHg2Np3Cl12", "space_group": "C2/m", "property": "relaxed structure and formation energy", "method": {"name": "r²SCAN+U (U = 1 eV on Np)", "program": "dft", "known_error": "On 18 oxides and halides of Np and Pu in our tests, each left out of the fit of its elements' energies, it missed measured formation enthalpies by 0.04 eV per atom on average, but, partly against estimated enthalpies, it put some halides 0.05 to 0.27 too low."}, "notes": ["DFT took every step of the relaxation. No distortion of lower symmetry was looked for, except any that an order of spins or orbitals brings, so the crystal may be unstable against one.", "The values with spin–orbit coupling rest on a further run, with no atom moved and the spins started along c. All the others leave it out.", "The hull is built from a list of measured and predicted phases of these elements, in the same method. Most of those were relaxed by a learned potential and then loosely by DFT, which in a few left the potential's cell as it was.", "The energies of the metals with a U, and of O₂, F₂ and Cl₂, each have a shift that is fitted to measured formation enthalpies.", "In our tests on halides, partly against estimated enthalpies, the method favoured trivalent Np too much, by up to 0.25 eV per atom, which bears on the energy above the hull.", "A label such as Np1 counts that element's sites, in the structure's order.", "The formation energy is relative to bcc Cs, solid Hg, Np's fitted energy and Cl₂'s fitted energy.", "Our list of phases has no other structure of this formula, so none was compared.", "The moments on neptunium are the spins alone, without the orbital moment, which opposes the spin and is usually as large or larger. The real moments on neptunium, and their order, may be quite different, or they may vanish.", "Neptunium has no stable isotope, so this crystal is radioactive.", "The formation energy isn't corrected for spin–orbit coupling.", "r²SCAN+U can choose the wrong magnetic order, or give one to a crystal that really has none.", "With a U, an order of the f orbitals can distort a crystal far more than it really does."], "caution": "Some of these results are doubtful; see the notes after them.", "values": {"formation_energy_eV_per_atom": -1.868, "energy_above_hull_meV_per_atom": 190, "band_gap_eV": 0.0, "states_at_fermi_level_per_eV_per_atom": 0.11, "unenhanced_sommerfeld_coefficient_mJ_per_K2_per_mol_of_atoms": 0.27, "density_g_per_cm3": 4.48, "volume_Å3_per_atom": 34.41, "magnetic_order": "ferromagnetic", "kind_of_order_is_decided_in_this_method": false, "net_moment_μB_per_formula_unit": 10.0, "band_gap_with_spin_orbit_eV": 0.0, "states_at_fermi_level_with_spin_orbit_per_eV_per_atom": 0.17, "dimensions_of_bonding": 3, "is_polar": false, "nearest_neighbours_Å": {"Np–Cl": 2.51, "Hg–Hg": 2.98, "Cs–Cl": 3.57}, "neighbours": {"Cs": "12 Cl at 3.57 to 3.74 Å [CsCl₁₂ icosahedron]", "Hg": "1 Hg at 2.98 Å", "Np1": "6 Cl (2 at 2.51 and 4 at 2.68 Å) [NpCl₆ octahedron]", "Np2": "6 Cl (2 at 2.62, 2 at 2.76 and 2 at 2.81 Å) [NpCl₆ octahedron]", "Cl1 and Cl4": "1 Np at 2.51 to 2.62 Å and 1 Cs at 3.62 to 3.74 Å", "Cl2 and Cl3": "2 Np at 2.68 to 2.81 Å (140 to 142° apart) and 1 Cs at 3.57 to 3.59 Å"}, "lowest_mixture_of_other_formulas": [{"formula": "NpCl3", "space_group": "P6_3/m", "share_of_atoms": 0.556, "formation_energy_eV_per_atom": -2.461, "structure_is_from": "the Materials Project"}, {"formula": "HgCl", "space_group": "I4/mmm", "share_of_atoms": 0.222, "formation_energy_eV_per_atom": -0.699, "structure_is_from": "the Materials Project"}, {"formula": "Cs2NpCl5", "space_group": "Pnma", "share_of_atoms": 0.222, "formation_energy_eV_per_atom": -2.408, "structure_is_by_analogy": true}], "energy_above_that_mixture_meV_per_atom": 190}, "structure": {"cell": {"a": 14.719, "b": 10.392, "c": 8.803, "beta": 113.06}, "sites": [["Cs", "2a", 0, 0, 0], ["Hg", "4i", 0.4422, 0, 0.6063], ["Np", "2c", 0, 0, 0.5], ["Np", "4e", 0.25, 0.25, 0], ["Cl", "4i", 0.1528, 0, 0.4378], ["Cl", "4i", 0.2627, 0, 0.1134], ["Cl", "8j", 0.0766, 0.1843, 0.7284], ["Cl", "8j", 0.1396, 0.3049, 0.1636]], "relaxed_in": "r²SCAN+U (U = 1 eV on Np)", "before_relaxation": {"source": "a calculated one from the Alexandria database", "space_group": "R-3m", "cell": {"a": 10.322, "c": 23.521}, "sites": [["Cs", "3a", 0, 0, 0], ["Hg", "6c", 0, 0, 0.4106], ["Np", "9d", 0.5, 0, 0.5], ["Cl", "18h", 0.1243, 0.8757, 0.147], ["Cl", "18h", 0.142, 0.858, 0.727]]}}, "notes_on_the_results": {"notes": ["The states at the Fermi level are averaged over about 0.1 eV. Its bands overlap so little that this average may be what gives it most of them, so they and the Sommerfeld coefficient are only rough.", "The crystal's relaxation began in space group R-3m with 18 atoms in the primitive cell, and didn't keep that symmetry.", "Through its 6 Cl, each Np shares corners with 4 Np (Np–Cl–Np 140 to 142°). That count leaves out Cs and Hg.", "Started from a learned potential's guess instead, DFT relaxes the crystal into another form, which isn't clearly lower.", "The magnetic order is undecided, since the lowest states are too close to rank with confidence.", "Occupations of the f shells' natural orbitals, out of 1 for each spin, with U = 1 eV on Np: Np2, majority 1.00 × 2, 0.99, 0.87, 0.06, 0.04, 0.02 and minority 0.06, 0.04 × 2, 0.02, 0.01 × 2, 0.00; Np1, majority 1.00 × 3, 0.22, 0.14, 0.13, 0.00 and minority 0.13, 0.08 × 2, 0.03 × 2, 0.02, 0.00. These 5f orbitals are found without spin–orbit coupling, which would mix them, so the real states are combinations of them.", "The electrons with a U may settle in several states, and this is the lowest that a search found in this cell. The orbitals with a U have less symmetry than the starting structure, and the atoms were free to follow.", "Any gap is under 0.05 eV, as the valence and conduction bands touch or nearly do.", "With spin–orbit coupling any gap is at most 0.03 eV.", "The crystal comes out as a metal with its U, which suits insulators: a U favours moments, and an order of charges or orbitals that would open a gap can be missed."]}, "run_times": {"relaxation_and_ground_state": ["The learned potential PET-OMat, first guess at the structure, which DFT may not use (18 atoms): 12 s on 4 vCPUs (Intel Xeon).", "r²SCAN+U single point, 12 runs (18 atoms, spin-polarised): from 57 s (9 k-points, light settings) to 12 min (18 k-points) on 4 vCPUs (Intel Xeon), summing to 37 min.", "r²SCAN+U single point, 35 runs (spin-polarised): from 25 s (18 atoms, 16 k-points, light settings) to 26 min (72 atoms, 12 k-points, light settings) on 16 vCPUs, summing to 1.9 h.", "r²SCAN+U single point, 2 runs (72 atoms, 16 k-points, spin-polarised, light settings): 4.0 to 13 min each on 32 vCPUs (Intel Xeon).", "r²SCAN+U search for the lowest filling of the orbitals, 6 runs (18 atoms, spin-polarised, light settings): from 84 s to 23 min (both of those: 4 k-points) on 4 vCPUs (Intel Xeon), summing to 72 min.", "r²SCAN+U relaxation, 16 runs (spin-polarised): from 2.5 min (18 atoms, 18 k-points, 2 steps) to 41 min (18 atoms, 3×3×3 k-mesh, 15 steps) on 16 vCPUs (Intel Xeon), summing to 3.0 h.", "r²SCAN+U relaxation, 2 runs (72 atoms, spin-polarised): 98 min (15 k-points, 12 steps) and 1.9 h (64 k-points, 2 steps) on 32 vCPUs (Intel Xeon).", "r²SCAN+U relaxation, with its SCF unconverged (18 atoms, 3×3×3 k-mesh, spin-polarised, 4 steps): 5.2 min on 16 vCPUs (Intel Xeon).", "r²SCAN+U single point, with its SCF unconverged (18 atoms, 18 k-points, spin-polarised): 7.4 min on 4 vCPUs (Intel Xeon).", "r²SCAN+U relaxation, out of memory (72 atoms, 64 k-points, spin-polarised, 1 step): 52 min on 32 vCPUs (Intel Xeon).", "r²SCAN+U single point with band energies, 4 runs (18 atoms, 150 k-points, spin-polarised): from 94 s (bands at 30 k-points) to 4.7 min (bands at 117 k-points) on 16 vCPUs, summing to 12 min.", "r²SCAN+U single point with density of states (18 atoms, 36 k-points, 288-point k-mesh for the density of states, spin-polarised): 2.2 min on 16 vCPUs (Intel Xeon).", "r²SCAN+U+SOC single point with density of states (18 atoms, 36 k-points, 288-point k-mesh for the density of states): 29 min on 32 vCPUs (Intel Xeon).", "r²SCAN+U+SOC single point with band energies (18 atoms, 36 k-points, bands at 14 k-points): 22 min on 16 vCPUs (Intel Xeon).", "Together these used 263 vCPU-hours."]}}